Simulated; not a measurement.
{"formula": "CoPt2", "space_group": "Cmcm", "property": "relaxed structure and formation energy", "method": {"name": "r²SCAN", "program": "our DFT code", "known_error": "On magnetic metals in our tests, it missed measured formation enthalpies by 0.08 eV per atom and volumes by 2% on average. Its competing phases and elements may have used any of our builds. Put on one zero, their energies agreed within 0.13 meV per atom in nine of ten, but about one magnetic run in fifty ended in another state."}, "notes": ["A learned potential took the relaxation's first steps, and DFT finished it. No distortion of lower symmetry was looked for, except any that an order of spins or orbitals brings, so the crystal may be unstable against one.", "The values with spin–orbit coupling rest on a further run, with no atom moved and the spins started along c. All the others leave it out. In our tests on six compounds, our DFT code and VASP differed by 0.01 eV per atom on average in the coupling's effect on the formation energy.", "The hull is built from a list of measured and predicted phases of these elements, in the same method. Most of those were relaxed by a learned potential and then loosely by DFT, which in a few left the potential's cell as it was.", "In our tests the cohesive energies of 22 transition metals missed by 0.4 eV per atom on average, and a compound carries its elements' errors in proportion.", "The states at the Fermi level are averaged over about 0.1 eV.", "A label such as Pt1 counts that element's sites, in the structure's order.", "The formation energy is relative to ferromagnetic fcc Co (lower in r²SCAN than its usual form) and fcc Pt.", "r²SCAN puts the magnetic metals Cr, Fe and Co too low in energy beside many of their compounds, so one that has been made can seem unstable, most of all where that element is among its competing phases. In our tests, the formation energies of CoSb, Co₂P, Zr₂Co, HfCo₂, FeGe, FeSi and Cr₃Si lay about 0.1 to 0.2 eV per atom above measured ones, but those of Pt's alloys with Cr or Fe (CrPt₃, FePt, FePt₃ and Fe₃Pt) lay about as far below.", "r²SCAN can give a metal moments that are too large, or that the real one lacks, and can choose the wrong order."], "values": {"formation_energy_eV_per_atom": -0.038, "energy_above_hull_meV_per_atom": 114, "cohesive_energy_eV_per_atom": 5.4, "band_gap_eV": 0.0, "states_at_fermi_level_per_eV_per_atom": 0.95, "unenhanced_sommerfeld_coefficient_mJ_per_K2_per_mol_of_atoms": 2.24, "density_g_per_cm3": 17.53, "volume_Å3_per_atom": 14.18, "magnetic_order": "ferromagnetic", "kind_of_order_is_decided_in_this_method": true, "net_moment_μB_per_formula_unit": 2.94, "formation_energy_with_spin_orbit_eV_per_atom": -0.025, "band_gap_with_spin_orbit_eV": 0.0, "states_at_fermi_level_with_spin_orbit_per_eV_per_atom": 0.94, "dimensions_of_bonding": 3, "is_polar": false, "nearest_neighbours_Å": {"Co–Pt": 2.58}, "neighbours": {"Co": "6 Pt (2 at 2.58, 2 at 2.61 and 2 at 2.64 Å) and 6 Co (2 at 2.73 and 4 at 2.74 Å) [anticuboctahedron]", "Pt1": "2 Co at 2.64 Å and 10 Pt at 2.73 to 2.90 Å [anticuboctahedron]", "Pt2": "4 Co (2 at 2.58 and 2 at 2.61 Å) and 8 Pt (2 at 2.73, 4 at 2.76 and 2 at 2.90 Å) [anticuboctahedron]"}, "lowest_mixture_of_other_formulas": [{"formula": "Co3Pt5", "space_group": "P4/mmm", "share_of_atoms": 0.727, "formation_energy_eV_per_atom": -0.149, "structure_is_from": "Alexandria"}, {"formula": "Co2Pt7", "space_group": "Fmmm", "share_of_atoms": 0.273, "formation_energy_eV_per_atom": -0.123, "structure_is_by_analogy": true}], "energy_above_that_mixture_meV_per_atom": 103}, "structure": {"cell": {"a": 2.728, "b": 14.012, "c": 4.453}, "sites": [["Co", "4c", 0, 0.2202, 0.25], ["Pt", "4c", 0, 0.5588, 0.25], ["Pt", "4c", 0, 0.8763, 0.25]], "relaxed_in": "r²SCAN", "before_relaxation": {"source": "a calculated one from the Alexandria database", "space_group": "Cmcm", "cell": {"a": 2.737, "b": 14.074, "c": 4.494}, "sites": [["Co", "4c", 0, 0.2211, 0.25], ["Pt", "4c", 0, 0.5593, 0.25], ["Pt", "4c", 0, 0.8768, 0.25]]}}, "notes_on_the_results": {"notes": ["The crystal lies 114 meV per atom above another structure of this formula, one from Alexandria in space group I4/mmm. That structure has a formation energy of −0.152 eV per atom and 14.0 Å³ per atom, and is listed with 3 atoms in its primitive cell. On its own mesh of k-points, that structure's gap is zero in r²SCAN."]}, "run_times": {"relaxation_and_ground_state": ["The learned potential PET-OMat, first guess at the structure, which DFT may not use (6 atoms): 7 s on 4 vCPUs (AMD EPYC).", "Our DFT code, r²SCAN single point, 9 runs: from 9 s (6 atoms, 135 k-points, spin-polarised) to 36 s (12 atoms, 240 k-points, spin-polarised, light settings) on 4 vCPUs, summing to 2.9 min.", "Our DFT code, r²SCAN single point, 8 runs (spin-polarised): from 11 s (12 atoms, 240 k-points, light settings) to 72 s (24 atoms, 180 k-points, light settings) on 16 vCPUs, summing to 4.6 min.", "Our DFT code, r²SCAN relaxation, 5 runs (spin-polarised): from 11 s (12 atoms, 216 k-points, 6 steps) to 40 s (12 atoms, 540 k-points, 4 steps) on 16 vCPUs, summing to 1.8 min.", "Our DFT code, r²SCAN single point with band energies (6 atoms, 1,080 k-points, bands at 425 k-points, spin-polarised): 14 s on 16 vCPUs (Intel Xeon).", "Our DFT code, r²SCAN single point with density of states (6 atoms, 288 k-points, 2,304-point k-mesh for the density of states, spin-polarised): 12 s on 16 vCPUs (Intel Xeon).", "Our DFT code, r²SCAN+SOC single point with density of states (6 atoms, 288 k-points, 2,304-point k-mesh for the density of states): 41 s on 16 vCPUs (Intel Xeon).", "Together these used 2.2 vCPU-hours."]}}